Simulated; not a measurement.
{"formula": "InGaCrF6", "space_group": "C2", "property": "piezoelectric response", "method": {"name": "r²SCAN+U (U = 1 eV on Cr), from the Berry phases and stresses of strained cells, the Born charges and the vibrations at Γ, at 0 K, with those charges from Berry phases, and with the electronic permittivity in HSE06, in its magnetic order", "program": "dft", "known_error": "In our tests of r²SCAN on three crystals like wurtzite, d₃₃ was 2 to 20% from the measured one, and a soft crystal's coefficients, or those whose electrons' and atoms' parts largely cancel, can be much further off; none of those tests was on a magnet."}, "notes": ["Perturbation theory here doesn't take r²SCAN with spin, so the electronic permittivity, on which k² and g rest in part, is HSE06's. In our tests HSE06's electronic permittivity was 5% below the measured one in MnO, and 7 to 25% below PBEsol+U's in four oxides.", "The coefficients are the independent ones of one domain, in Voigt's notation, with x along a and y in the plane of a and b. e is for a held strain, and d for a free crystal. Both change sign in the inverted crystal.", "The remaining notes are on the crystal's structure and ground state.", "In our tests on five chlorides and bromides, the gap in r²SCAN with a U was up to 1.5 eV too narrow. We have tested no fluoride, whose gap may be several eV too narrow.", "r²SCAN+U can choose the wrong magnetic order, or give one to a crystal that really has none."], "caution": "Some of these results are doubtful; see the notes after them.", "values": {"largest_longitudinal_e_C_per_m2": 0.27, "largest_longitudinal_d_pC_per_N": 7.9, "largest_shear_d_pC_per_N": 14.6, "size_of_hydrostatic_d_pC_per_N": 8.3, "largest_longitudinal_g_mV_m_per_N": 91.7, "largest_thickness_coupling_k2_percent": 1.8, "largest_shear_thickness_coupling_k2_percent": null, "largest_clamped_film_e31f_C_per_m2": 0.23, "largest_harvesting_figure_GPa": 0.79, "e_C_per_m2": {"e14": -0.04, "e16": 0.1, "e21": 0.31, "e22": 0.2, "e23": 0.24, "e25": 0.03, "e34": 0.09, "e36": 0.1}, "d_pC_per_N": {"d14": -2.0, "d16": 7.4, "d21": 3.1, "d22": -0.3, "d23": 5.5, "d25": 2.8, "d34": 11.5, "d36": 11.5}, "elastic_constants_GPa": {"C11": 63.7, "C12": 38.5, "C13": 21.3, "C22": 68.2, "C23": 21.1, "C33": 32.8, "C44": 10.7, "C55": 9.8, "C66": 12.3, "C15": 2.7, "C25": -4.9, "C35": -1.3, "C46": -3.1}}, "structure": {"cell": {"a": 5.627, "b": 9.039, "c": 5.871, "beta": 91.45}, "sites": [["In", "2a", 0, 0, 0], ["Ga", "2b", 0, 0.3231, 0.5], ["Cr", "2b", 0, 0.6612, 0.5], ["F", "4c", 0.1215, 0.4872, 0.679], ["F", "4c", 0.1396, 0.1883, 0.7028], ["F", "4c", 0.2057, 0.8135, 0.6584]], "relaxed_in": "r²SCAN+U (U = 1 eV on Cr)", "starting_structure": "a calculated one from the Alexandria database"}, "ground_state": {"method": "r²SCAN+U", "program": "dft", "energy_above_hull_meV_per_atom": 84, "magnetic_order": "ferromagnetic", "kind_of_order_is_decided_in_this_method": false}, "notes_on_the_results": {"notes": ["The longitudinal e is largest in size along (x, y, z) = (0.59, 0.72, 0.36), at +0.27 C/m². Of that, −0.05 comes from the electrons with the atoms held, and +0.32 from the atoms' shifts, to which the vibration at 63 cm⁻¹ (66% In and 19% F, by kinetic energy) gives +0.22.", "A plate's most nearly longitudinal thickness vibration has a coupling k² of up to 1.8%, with the plate's normal along (x, y, z) = (0.58, 0.68, 0.45). Along it, the static permittivity with the cell held is 8.5, and the stiffness against stretching is 51 GPa. A shear thickness vibration's k² is too unsure to count as a result, since a small error in the forces would change it by more than a quarter.", "In a film that its substrate holds in the plane, the transverse coefficient e₃₁,f, which is the charge on its faces for a stretch in the plane, is up to 0.23 C/m² in size, with the film's normal along b. With that normal, e₃₁,f is +0.23 C/m² for a stretch along (x, y, z) = (0.79, 0.00, 0.62), against +0.14 for one across that. Of the +0.23, +0.04 comes from the electrons with the atoms held, and +0.19 from the atoms' shifts, to which the vibration at 410 cm⁻¹ (74% F and 23% Cr, by kinetic energy) gives +0.17. The harvesting figure e₃₁,f²/ε is up to 0.79 GPa, with the normal along b, where the film's relative permittivity is 7.6.", "In size, the largest longitudinal d is 7.9 pC/N, along (x, y, z) = (0.42, 0.57, 0.70). The largest voltage coefficient g of a plate with electrodes on its faces, which is d over the free crystal's permittivity, both along its normal, is 91.7 mV m/N, along (x, y, z) = (0.60, 0.60, 0.53). The largest shear coefficient of any cut is 14.6 pC/N in size, with the field along (x, y, z) = (0.55, 0.00, 0.84), and the shear in a plane that contains the field. The hydrostatic coefficient, which is the polarisation that an equal pressure on all sides gives, is 8.3 pC/N in size. For a field along the polar axis, in whichever sense gives the larger result, the least of the three principal strain coefficients is −0.3 pC/N. That is no further from zero than its error of 0.8 pC/N, so its sign isn't settled.", "Those oversensitive figures came out as follows: the shear k² 2.1%.", "For comparison, the crystal was relaxed again and calculated wholly in PBEsol, with a U of 2.8 eV on Cr. Its volume there is 0.6% smaller. Its gap on the k-mesh is then 2.38 eV. That gives a largest longitudinal e of 0.24 C/m² and d of 6.9 pC/N. That relaxation, and any run in PBEsol with phonons or Berry phases, count in this record's times, but not in its values.", "The remaining notes are on the crystal's structure and ground state.", "The magnetic order is undecided, since the lowest states are too close to rank with confidence.", "The gap depends on the order: in r²SCAN+U and on the same k-points, another state, with opposed spins and no net moment, has a gap that is 0.11 eV wider."]}, "run_times": {"this_property": ["r²SCAN+U finite-difference Γ-point phonons with their ground state (9 atoms, 90 k-points, spin-polarised): 2.4 min on 16 vCPUs (Intel Xeon).", "r²SCAN+U single point with Berry-phase polarisation, 12 runs (9 atoms, spin-polarised): from 15 s to 53 s (both of those: 5×5×5 k-mesh) on 4 vCPUs, summing to 5.2 min.", "r²SCAN+U single point with Berry-phase polarisation, 28 runs (9 atoms, spin-polarised): from 10 s to 31 s (both of those: 180 k-points) on 16 vCPUs, summing to 8.7 min.", "HSE06 single point (9 atoms, 32 k-points, spin-polarised): 59 s on 16 vCPUs (Intel Xeon).", "HSE06 DFPT permittivity and Born charges with their ground state (9 atoms, 32 k-points, further k-points of its own for the field's response, spin-polarised): 2.3 min on 16 vCPUs (AMD EPYC).", "PBEsol+U single point, 4 runs (9 atoms, spin-polarised): from 7 s (32 k-points, light settings) to 13 s (60 k-points) on 4 vCPUs, summing to 37 s.", "PBEsol+U search for the lowest filling of the orbitals, 2 runs (9 atoms, 3×3×3 k-mesh, spin-polarised, light settings): 6 to 10 s each on 4 vCPUs.", "PBEsol+U relaxation (9 atoms, 60 k-points, spin-polarised, 8 steps): 37 s on 4 vCPUs (Intel Xeon).", "PBEsol+U relaxation (9 atoms, 256 k-points, spin-polarised, 2 steps): 13 s on 16 vCPUs (AMD EPYC).", "PBEsol+U single point with band energies (9 atoms, 256 k-points, bands at 137 k-points, spin-polarised): 19 s on 16 vCPUs (AMD EPYC).", "PBEsol+U single point with band energies (9 atoms, 256 k-points, bands at 43 k-points, spin-polarised): 34 s on 4 vCPUs (AMD EPYC).", "PBEsol+U DFPT Γ-point phonons, permittivity and Born charges with their ground state (9 atoms, 5×5×5 k-mesh, further k-points of its own for the field's response, spin-polarised): 78 s on 16 vCPUs (Intel Xeon).", "PBEsol+U single point with Berry-phase polarisation, 9 runs (9 atoms, 5×5×5 k-mesh, spin-polarised): 9 to 19 s each on 4 vCPUs (AMD EPYC), summing to 1.8 min.", "Together these used 5.0 vCPU-hours."]}}